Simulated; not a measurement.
{"formula": "TiS", "space_group": "P6_3/mmc", "property": "vacancy", "of": {"defect": "S vacancy", "charge": 0}, "method": {"name": "r²SCAN supercell, relaxed in a fixed cell", "program": "dft", "known_error": "In 25 pure metals the vacancy's energy was 0.3 eV from the measured one on average and up to 1.1 eV off; no alloy or metallic compound was checked, and of magnetic compounds only two oxides, whose O vacancies were 0.3 and 0.9 eV too high."}, "notes": ["It is in a supercell of 72 atoms that repeats every 9.8 Å.", "In the compound the chemical potential of S is at most its element's, and wherever it is lower, the vacancy costs less by as much.", "The remaining notes are on the crystal's structure and ground state.", "A real form can lie above another if it is made at high pressure or temperature. DFT can also misrank two forms, as r²SCAN puts rutile above anatase, and hcp Co above bcc."], "values": {"formation_energy_with_its_atom_put_in_its_element_eV": 4.45, "the_same_with_no_atom_moved_eV": 4.59, "element_as": "orthorhombic S₈ (space group Fddd)", "change_of_net_moment_muB": 0.0}, "structure": {"cell": {"a": 3.266, "c": 6.418}, "sites": [["Ti", "2a", 0, 0, 0], ["S", "2c", "1/3", "2/3", 0.25]], "relaxed_in": "r²SCAN", "starting_structure": "a measured one from the Crystallography Open Database"}, "ground_state": {"method": "r²SCAN", "program": "dft", "energy_above_hull_meV_per_atom": 65, "magnetic_order": "none"}, "notes_on_the_results": {"notes": ["Relaxing moves the nearest atoms: 6 Ti by 0.05 Å outwards.", "A learned potential (PET-OMat) gave DFT its first guess, and found no other low minimum by pushing the atoms around this vacancy.", "The remaining notes are on the crystal's structure and ground state.", "The crystal lies 65 meV per atom above another structure of this formula, one from the Materials Project in space group P-6m2."]}, "run_times": {"this_property": ["The learned potential PET-OMat, relaxations of a supercell with a vacancy (71 atoms, 1 defect position): 24 s on 16 vCPUs (Intel Xeon).", "r²SCAN relaxation in a fixed cell, 2 runs (3×3×3 k-mesh, 4 steps): 55 s (72 atoms) and 62 s (71 atoms) on 16 vCPUs (AMD EPYC).", "r²SCAN single point, 4 runs (71 atoms): from 36 s (3×3×3 k-mesh) to 2.3 min (3×3×3 k-mesh, spin-polarised) on 16 vCPUs (AMD EPYC), summing to 6.7 min.", "r²SCAN single point, 2 runs (4 atoms): 5 s (486 k-points) and 9 s (3,240 k-points) on 4 vCPUs (AMD EPYC).", "Together these used 2.4 vCPU-hours.", "Its runs, timed or not, include those on the perfect crystal, but not any shared ones behind its element's energy."]}}